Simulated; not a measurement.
{"fragment": "SiF4", "formula": "SiF4", "face": "HfSi(210)", "about": "Part of a network of reactions for the thermal atomic layer deposition of HfSi on itself. The slab was cut from the crystal at rev-vdW-DF2's lattice (a = 6.878, b = 3.778, c = 5.234 Å), and is 6.0 Å thick, with its lowest 42% of atoms held and Si outermost. In rev-vdW-DF2 it had the lowest surface energy of 39 endings of 9 low-index faces that aren't polar, each in its smallest cell, at chemical potentials midway between those of the film's equilibria with its two neighbouring solids. In rev-vdW-DF2's tests of this slab with Cl, CO and an adatom, a finer k-mesh than the energies' moved an energy of adsorption by up to 0.004 eV (0.2%), a wider cell (where the site was the same) by 0.009 eV (0.5%), and more held layers by 0.07 eV (4.1%), where the percentages are of those energies' mean size.", "method": "Plane-wave PAW DFT. rev-vdW-DF2 made the structures and vibrations, from starts that learned potentials proposed, and r²SCAN+rVV10, optB88-vdW and RPBE are single points on those structures. optB88-vdW is close kin to rev-vdW-DF2, so their agreement shows little, and RPBE has no dispersion, so it binds large fragments too weakly. A star marks what is adsorbed. Each fragment is alone in its cell on a clean face, where a film that grows is crowded and rough. Energies are electronic, with no zero-point energy unless they say so. The slab is Hf24Si24, with its lowest 20 atoms held, in a cell of 1.07 nm² by 25 Å, with a dipole correction. Its k-mesh is 2×2 shifted for structures and 3×3 for energies, which are extrapolated from a Gaussian smearing of 0.2 eV. Each energy had a search for lower electronic states. rev-vdW-DF2's also tested for a magnet, and the other methods have spin only where it found one. Free molecules and solids were relaxed in rev-vdW-DF2 too, in cells and meshes of their own, and each method has one cutoff for them and the slab. Atoms count as bonded within 1.22 times the sum of their covalent radii plus 0.1 Å, and hollows of different stacking aren't told apart. Wavenumbers are with the slab held still, so by the reduced mass the stretch of a bond to one of its atoms is too low, by up to about half where that atom is much the lighter.", "search": "The learned potential PET-MAD relaxed 112 starts, which were made by bringing the free molecule down onto the face, so a form that lies behind a barrier isn't among them. It then tried 96 changes to the lowest. Another learned potential relaxed 144 more starts. DFT relaxed 5 of the proposed structures.", "known_errors": ["Against 9 binding energies of H, O and small molecules on Ru, Rh and Ir, derived from measurements, the mean absolute error was 0.33 eV (29% of the mean size) in rev-vdW-DF2, 0.49 (43%) in r²SCAN+rVV10, 0.33 (29%) in optB88-vdW and 0.29 (25%) in RPBE. In rev-vdW-DF2, all of them were too strong. RPBE's error is mostly that of NH₃ and two alkanes, which it binds too weakly or not at all. In rev-vdW-DF2, 7 differences between them of over 0.2 eV (0.61 on average) were 25% off, and 100% had the right sign. So rev-vdW-DF2 missed our pass mark (0.2 eV and 25%, with differences under 50% off and 85% right in sign). Trends between faces are barely tested. No measured case had a halogen, a precursor or a large ligand, or was on Mo or a compound.", "A random 75 early fragments were searched again, about three times as hard and from another seed. In rev-vdW-DF2 that found a state over 0.1 eV lower (3% of a mean formation energy) in 6 of them, by at most 0.8 eV. The larger ones among them had had about 50 to 65 starts on PET-MAD, where later ones have 112."], "adsorption_energy_eV": {"reaction": "SiF4(g) → SiF4*", "rev-vdW-DF2": -0.37, "r²SCAN+rVV10": -0.5, "optB88-vdW": -0.45, "RPBE": 0.08, "range": "0.58 eV, 166% of their mean size (0.13 eV without RPBE)", "signs": "differ, but only by RPBE's"}, "formation_energy_eV": {"reaction": "4 HF(g) + SiH4(g) → SiF4* + 4 H2(g)", "rev-vdW-DF2": -5.52, "r²SCAN+rVV10": -6.03, "optB88-vdW": -5.81, "RPBE": -4.55, "range": "1.48 eV, 27% of their mean size (0.51 eV without RPBE)", "signs": "agree"}, "desorption": {"about": "Whole, by detailed balance with an ideal gas, assuming that every collision sticks with no barrier, on 15 sites a nm². It may react sooner. The adsorbate's atoms vibrate harmonically on a rigid slab, with imaginary modes and those under 50 cm⁻¹ raised to that, which understates the entropy of what is loosely bound.", "°C": [200, 300, 400], "rev-vdW-DF2_zero_point_change_on_adsorbing_eV": 0.02, "free_energy_of_adsorption_at_10_Pa_eV": {"rev-vdW-DF2": [0.74, 0.95, 1.16], "r²SCAN+rVV10": [0.61, 0.83, 1.04], "optB88-vdW": [0.66, 0.87, 1.08]}, "log10_rate_constant_per_s": {"rev-vdW-DF2": [11.7, 12.2, 12.5], "r²SCAN+rVV10": [10.4, 11.2, 11.6], "optB88-vdW": [10.9, 11.5, 11.9], "range": [1.3, 1.0, 0.9]}, "unbound_at_this_structure_or_too_weakly_bound_for_a_rate_in": ["RPBE"]}, "in_rev-vdW-DF2": {"bonded": "F to 1 Hf", "bonds_to_the_slab_Å": {"F5–Hf(s)": [2.51]}, "own_bonds_Å": {"F1–Si2": 1.57, "Si2–F3": 1.57, "Si2–F4": 1.57, "Si2–F5": 1.6}, "bader_charge_e": -0.08, "bader_charges_e": {"F1": -0.84, "Si2": 3.31, "F3": -0.83, "F4": -0.85, "F5": -0.88}, "work_function_eV": {"clean": 4.4, "with_it": 4.13}, "d_band_centre_of_the_bonded_atoms_when_clean_eV": 1.36, "largest_move_of_a_slab_atom_Å": 0.05, "wavenumbers_cm-1": "18 26 36 51 74 91 245 252 343 352 371 740 913 991 998", "structure_Å": "F1 0.00 0.00 3.01; Si2 0.05 -1.56 3.14; F3 0.55 -1.97 4.57; F4 -1.35 -2.21 2.86; F5 1.14 -2.13 2.10; Hf(s) 1.42 -2.36 -0.38"}, "run_times": ["a search for a fragment's poses with the learned potential PET-MAD (53 atoms): 262 s on 16 vCPUs (Intel Xeon).", "relaxations with a learned potential, and not DFT (53 atoms): 10 s on one shared H100.", "rev-vdW-DF2 relaxation of a slab, 6 runs (48 to 53 atoms): 69 to 146 s each on 16 vCPUs (AMD EPYC, Intel Xeon).", "rev-vdW-DF2 single point on a slab, with a search for lower electronic states, 3 runs (48 to 53 atoms): 46 to 207 s each on 16 vCPUs (AMD EPYC).", "r²SCAN+rVV10 single point on a slab, with a search for lower electronic states, 2 runs (48 to 53 atoms): 94 to 262 s each on 16 vCPUs (AMD EPYC, Intel Xeon).", "optB88-vdW single point on a slab, with a search for lower electronic states, 2 runs (48 to 53 atoms): 55 to 83 s each on 16 vCPUs (Intel Xeon).", "RPBE single point on a slab, with a search for lower electronic states, 2 runs (48 to 53 atoms): 28 to 33 s each on 16 vCPUs (AMD EPYC).", "rev-vdW-DF2 force constants of an adsorbate by finite differences in the DFT code (53 atoms): 384 s on 16 vCPUs (Intel Xeon)."]}